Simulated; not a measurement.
{"formula": "CsAuUTe3", "space_group": "Cmcm", "property": "effective masses", "method": {"name": "r²SCAN+rVV10 without spin–orbit coupling or phonons, as the bare bands' conductivity masses, averaged over each edge's carriers at 300 K", "program": "The DFT code and BoltzTraP2 26.3.1"}, "notes": ["A carrier's mass is the harmonic mean over directions.", "The distance to the next band is the least at one k-point, among the states within 0.1 eV of the edge.", "The moments are held in their order, which a real crystal may have lost at 300 K. Another order, even of nearly the same energy, can halve or double a heavy mass.", "Values are capped at 50 mₑ. A heavier mass is only rough, and the interpolation's noise can make it far too light.", "In reality an actinide's 5f bands are much changed by spin–orbit coupling and by correlation, which are left out, so the figures for any edge that is made of them are only a rough guide.", "The remaining notes are on the crystal's structure and ground state.", "A partly filled 5f shell has several states in r²SCAN, and a calculation can end in one that is up to 0.1 eV per atom above the lowest, with another gap and another ranking of the magnetic orders.", "The ground state's moments on uranium are the spins alone, without the orbital moments that spin–orbit coupling brings. The real moments on uranium, and their order, may be quite different, or they may vanish.", "Spin–orbit coupling, which is left out, splits the 5f bands of uranium, and may change the band gap markedly.", "With moments on an open 5f shell, the gap in r²SCAN+rVV10 was typically one to two thirds of HSE06's in our tests, both without spin–orbit coupling, which may narrow them.", "r²SCAN+rVV10 can choose the wrong magnetic order, or give one to a crystal that really has none."], "caution": "Some of these results are doubtful; see the notes after them.", "structure": {"cell": {"a": 4.394, "b": 16.778, "c": 11.434}, "sites": [["Cs", "4c", 0, 0.2508, 0.25], ["Au", "4c", 0, 0.5389, 0.25], ["U", "4a", 0, 0, 0], ["Te", "4c", 0, 0.936, 0.25], ["Te", "8f", 0, 0.3737, 0.5481]], "relaxed_in": "r²SCAN+rVV10", "starting_structure": "a calculated one from the Materials Project"}, "values": {"electron_mass_mₑ": 2.3, "electron_masses_by_direction_mₑ": {"along c": 1.4, "along a": 1.9, "along b": "over 50"}, "electron_density_of_states_mass_mₑ": 3.4, "effective_density_of_conduction_states_at_300_K_per_cm3": 1.6e+20, "distance_to_the_next_conduction_band_of_its_spin_eV": 0.14, "hole_mass_mₑ": 4.8, "hole_masses_by_direction_mₑ": {"along c": 2.6, "along a": 4.4, "along b": "over 50"}, "hole_density_of_states_mass_mₑ": 7.1, "effective_density_of_valence_states_at_300_K_per_cm3": 4.8e+20, "distance_to_the_next_valence_band_of_its_spin_eV": 0.0}, "ground_state": {"method": "r²SCAN+rVV10", "program": "dft", "energy_above_hull_meV_per_atom": 0, "magnetic_order": "antiferromagnetic"}, "notes_on_the_results": {"notes": ["Electrons: 1.37 mₑ along c, 1.85 along a and 89 along b, with a harmonic mean of 2.34. Their density-of-states mass, with all bands and valleys, is 3.43 mₑ. At the edge's own wavevector, the next band of its spin lies 0.27 eV higher. Among the states within 0.1 eV of the edge, that vertical distance falls to about 0.14 eV.", "Holes: 2.65 mₑ along c, 4.36 along a and 55 along b, with a harmonic mean of 4.81. Their density-of-states mass, with all bands and valleys, is 7.13 mₑ. At the edge's own wavevector, the next band of its spin lies 0.05 eV lower. Among the states within 0.1 eV of the edge, that vertical distance falls to zero.", "The gap of these bands, 0.60 eV, is well under HSE06's, 1.32, so their edges may be other states than the real ones, or have other shapes.", "The magnetic cell is twice as large as the crystal's primitive cell. That folds the bands, so the next band can be the same one, brought from another wavevector."], "on_the_method": {"known_error": "We have no test on magnets or on bands as narrow as its holes', whose masses depend strongly on the functional, and whose real carriers often hop as small polarons."}}, "run_times": {"this_property": ["r²SCAN+rVV10 single point with band energies, 7 runs (24 atoms, 60 k-points, spin-polarised): from 17 min (bands at 1 k-point) to 25 min (bands at 259 k-points) on 16 vCPUs (AMD EPYC), summing to 2.3 h.", "BoltzTraP2, band interpolation and Boltzmann transport (24 atoms, 22 bands, 595 irreducible k-points): 14 s on 4 vCPUs (Intel Xeon).", "Together these used 37 vCPU-hours."]}}